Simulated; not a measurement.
{"formula": "RaMg2RuH8", "space_group": "P4_2/mmc", "property": "band gap", "method": {"name": "HSE06, without phonons or spin–orbit coupling, but for the values that name the coupling", "program": "dft", "known_error": "In our tests on 13 compounds of Ru, Rh or Os without moments, to which it gave under 2.3 eV, HSE06's gap was always wider than the measured one, by 0.35 eV on average."}, "notes": ["If this gap lies between the filled and the empty d levels of Ru, excitations within that shell can absorb light far below it.", "HSE06's band edges were sought on its k-mesh, at points where the ground state's bands lie at or near their edges, and where its own levels pointed to a narrower gap. So a place that symmetry doesn't fix is usually taken from those bands, and is only rough.", "The change that spin–orbit coupling makes to the gap is from HSE06 made self-consistent with it.", "Coordinates of k are in the reciprocal axes of the conventional cell.", "The remaining notes are on the crystal's structure and ground state.", "Nearly all the compounds of Ra from which the hull is built are copies of like elements' compounds, so a missing competing phase is likelier than usual."], "structure": {"cell": {"a": 5.02, "c": 10.868}, "sites": [["Ra", "2c", 0, 0.5, 0], ["Mg", "4i", 0, 0.5, 0.3589], ["Ru", "2e", 0, 0, 0.25], ["H", "4g", 0, 0, 0.0958], ["H", "4k", 0.2442, 0.5, 0.5], ["H", "8n", 0.24, 0.24, 0.25]], "relaxed_in": "r²SCAN", "starting_structure": "a guess, made by putting other elements into another crystal's structure, with its cell estimated from like compounds, by learned potentials and a fit to DFT's volumes"}, "values": {"band_gap_eV": 3.24, "gap_type": "indirect", "valence_top_at": "Z", "conduction_bottom_at": "M", "least_direct_gap_eV": 3.39, "least_direct_gap_at": "near k = (0.5, 0.5, 0.22)", "band_gap_with_spin_orbit_eV": 3.24, "least_direct_gap_with_spin_orbit_eV": 3.3}, "ground_state": {"method": "r²SCAN", "program": "dft", "energy_above_hull_meV_per_atom": 0, "band_gap_eV": 2.28, "band_gap_with_spin_orbit_eV": 2.26, "magnetic_order": "none"}, "run_times": {"this_property": ["HSE06 single point with band energies (24 atoms, 75 k-points, bands at 7 k-points): 30 s on 32 vCPUs (Intel Xeon).", "HSE06 single point with band energies (24 atoms, 16 k-points, bands at 3 k-points): 26 s on 16 vCPUs (Intel Xeon).", "HSE06+SOC single point with band energies (24 atoms, 16 k-points, bands at 3 k-points): 7.3 min on 32 vCPUs (Intel Xeon).", "Together these used 4.3 vCPU-hours."]}}